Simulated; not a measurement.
{"title": "Electromigration: the electrons' wind on Si as it jumps into a vacancy of PdSi", "method": "Plane-wave PAW DFT, at 570 eV with a Fermi–Dirac smearing of 0.1 eV and no spin–orbit coupling, in a cell of 128 sites at the cold lattice. r²SCAN relaxed this named jump's ends, from shaken starts, and its path, by a nudged elastic band of five images that also tried three routes to the side, and searched its start and top for lower electronic states. Other routes through the crystal weren't searched here. On a spline through that band, and with no further relaxation, 11 images gave self-consistent Hamiltonians on 4×4×4 k-points, which the program projected on s, p and d orbitals on 2×2×2. The highest energy is that of a parabola through the top three. The wind is from our own script, and not from that program. It sets each Hamiltonian into the infinite crystal, solves for the scattered waves at the Fermi level (broadened by 0.06 eV) to all orders, fills them as a current would with one relaxation time for all, and sums their work on the atom and its yielding neighbours. Between images it interpolates the Hamiltonians by a cubic, and takes more points of that wherever the force peaks. PBEsol, RPBE and LAK take the same path, scaled to each one's own volume of the crystal, and start from the same spin state. This is a jump in the bulk, whereas atoms in a thin line mostly move along its boundaries and faces. LAK's energies aren't given.", "our tests": "From cells of 64 sites to ones of 108 or 125, r²SCAN's K changed by 1 to 11% for the own atoms of Al, Cu and Mo, by 9 µΩ·cm (over half of a value near zero) for Rh's, and by 40% for Ni in NiAl. From about 100 sites to twice as many, it changed by 7% for that jump and by 4% for one of Al in CuAl2. Twice as many images changed it by 2% or less for Mn in Cu and Nb in Al3Nb, by 3 and 12 µΩ·cm (17% and nearly all, of values near zero) for Ir in IrAl and Rh in RhSi, and by 6 to 48% for Co in Cu, Rh, Ir, W and Co2Si, whose electronic state seems to switch on the way. A band of 11 images changed it by at most 5% in five crooked jumps, and twice the broadening raised Mo's by 11%. On unrelaxed jumps in PBEsol, a rough second route through the program's own linear response gave the force at the top within about 15% in Cu and Al and 35% in Mo. The single relaxation time is untested, and matters most where electrons and holes nearly cancel.", "lab check": "This method missed its lab check. Against 14 firmly measured effective charges times resistivities, nearly all in noble or simple metals, the main method had the wrong sign in 1 (sodium, whose cold cell distorted), and erred by a factor of 1.7 on average, with a wrong sign counted as tenfold. Against 14 less certain ones it had the wrong sign in 4, and the factor was 3.3. In transition metals its sign was wrong in 3 of 4. Most measurements include the direct force, and laboratories differ severalfold. We found none for Ru, Mo, Rh, Ir, W or a compound.", "host": {"formula": "PdSi", "structure": "MnP type", "space group": "Pnma (62)", "a, b and c in r²SCAN, Å": [5.583, 3.447, 6.136]}, "jump": {"sites": "from the Si site to another", "length, Å": 2.76, "in units of a, b and c": [-0.35, -0.5, -0.14], "its path, in r²SCAN": "With its copies this jump leads only along chains. By itself it then carries matter only that way, so K along the jump needn't be that of the drift. The path bends 0.6 Å off the straight line."}, "result": {"about": "K is the current's work over the whole jump, divided by the jump's length, the charge e and the current density. It's negative where the atom is pushed along the electrons' flow, towards the anode, and K over the metal's resistivity is the wind's part of this jump's effective charge Z*. The field's direct force isn't in it. An element's measured Z* combines all the jumps that carry it through the crystal, and a solute's also has the flow of vacancies around it.", "the wind's coefficient K, in µΩ·cm, for a current along the jump": {"r²SCAN": -130, "PBEsol": -114, "RPBE": -134, "LAK": -159}, "K with the Fermi level 0.05 eV lower and higher, in r²SCAN": [-131, -131], "direction": "As calculated, with the current along the jump, the wind pushes it along the electrons' flow in each method, and their range is 34% of their mean. K's real sign may be the opposite, since this method often had the wrong sign against the few, uncertain measurements in transition metals.", "K for other currents, over the jump's length in their direction, in r²SCAN": {"along a": -88, "along b": -192}, "the size of its mean force at 10 MA/cm², in r²SCAN, eV/µm": 0.13, "the highest energy over the start, with no current, eV": {"r²SCAN": 0.93, "PBEsol": 0.94, "RPBE": 0.83}, "rates": {"about": "The common logarithm of (kT/h) exp(−E/kT), per second, for this jump once the vacancy is there, with the highest energy as E. The prefactor is assumed, so it may be a power of ten or two off. In our tests, larger cells changed such barriers by up to 7%, or by up to about 2.5 powers of ten at 105 °C.", "105 °C": {"r²SCAN": 0.5, "PBEsol": 0.4, "RPBE": 1.8}, "400 °C": {"r²SCAN": 6.2, "PBEsol": 6.1, "RPBE": 6.9}}}, "along the path, in r²SCAN": {"the atom's progress along the jump at each image, Å": [0.1, 0.33, 0.59, 0.85, 1.1, 1.39, 1.69, 1.94, 2.17, 2.4, 2.66], "energy at each image, eV": [0.0, 0.1, 0.37, 0.73, 0.91, 0.88, 0.8, 0.69, 0.42, 0.13, 0.0], "K in each stretch between images, µΩ·cm": [-33, -47, -87, -139, -173, -212, -284, -250, -112, -56], "its nearest atoms in r²SCAN, Å": {"at the start": ["1 Pd at 2.42", "1 Pd at 2.47", "1 Pd at 2.48", "1 Pd at 2.51", "1 Pd at 2.62", "1 Pd at 2.67", "1 Si at 2.67"], "at the top": ["1 Pd at 2.29", "1 Pd at 2.32", "1 Si at 2.46", "1 Pd at 2.64"]}, "the whole defect's resistivity, µΩ·cm per at.%": {"by our script, with Ziman's formula, along the jump": {"at the start": 14.9, "at the middle image": 18.2}, "at the start, as a mean over directions": {"by that formula": 16.2, "by the program's own solver, in r²SCAN": 16.4}}}, "series": ["The electrons' wind on the host atoms in conductors for wiring"], "structures, in r²SCAN": {"crystal": {"primitive vectors, Å": [[0.0, -3.4474, 0.0], [-5.5831, 0.0, 0.0], [0.0, 0.0, -6.136]], "atoms, Å": ["Si -4.6011 -2.5855 -2.626", "Si -0.982 -0.8618 -3.51", "Si -1.8096 -2.5855 -0.442", "Si -3.7735 -0.8618 -5.6939", "Pd -5.5667 -2.5855 -4.9632", "Pd -0.0164 -0.8618 -1.1728", "Pd -2.7752 -2.5855 -4.2407", "Pd -2.8079 -0.8618 -1.8952"], "supercell, in primitive vectors": [[-2, 2, 0], [-2, -2, 0], [-2, 0, 2]]}, "the jump's two sites, Å": [[-4.6011, -2.5855, -2.626], [-6.5651, -4.3092, -3.51]], "the atom and its nearest at the start, from its first site": ["Si -0.078 -0.056 -0.034", "Pd -0.961 -1.724 1.477", "Pd 1.827 -0.002 -1.601", "Pd -0.911 0.003 -2.369", "Pd -0.991 1.738 1.458", "Pd 1.791 -1.729 0.739", "Si -1.957 1.63 -0.891", "Pd 1.779 1.704 0.73", "Si -0.077 -3.393 -0.034", "Si -2.75 -0.044 2.14", "Si -0.014 3.435 -0.007", "Si 0.799 -1.725 -3.045", "Si 0.803 1.706 -3.064", "Si 2.792 -0.002 2.181", "Si 0.821 -1.723 3.074", "Si 0.83 1.725 3.066", "Pd -0.963 0.018 3.806", "Pd -3.768 0.048 -1.63", "Si 3.61 -1.726 -0.877", "Pd -3.799 -1.728 0.749"], "the atom and its nearest at the top, from its first site": ["Si -1.196 -0.423 -0.202", "Pd -0.99 -1.863 1.561", "Pd -0.945 0.063 -2.453", "Si -1.978 1.803 -0.907", "Pd -1.042 1.645 1.424", "Si -2.781 -0.014 2.2", "Pd -3.701 0.028 -1.612", "Pd -3.737 -1.694 0.736", "Si -0.034 -3.412 -0.028", "Pd 1.799 0.005 -1.622", "Pd 1.783 -1.77 0.759", "Pd -3.816 1.738 0.738", "Si 0.764 -1.694 -3.028", "Pd -0.905 -3.486 -2.375", "Pd 1.803 1.775 0.745", "Si -0.006 3.383 0.008", "Pd -0.956 -0.011 3.8", "Si 0.854 -1.736 3.076", "Si 0.812 1.716 -3.059", "Si -2.803 -0.016 -3.952", "Si -2.8 -3.446 2.187"]}, "run_times": ["r²SCAN relaxation of the perfect crystal (8 atoms): 34 s on 8 vCPUs (AMD EPYC).", "r²SCAN relaxations and nudged elastic band in the DFT code (127 atoms): 11,638 s on 16 vCPUs (Intel Xeon Platinum 8488C).", "r²SCAN single points along a jump, with their models in local orbitals, in the DFT code (127 atoms): 4,798 s on 32 vCPUs (AMD EPYC).", "PBEsol stresses of the perfect crystal, for its volume, in the DFT code (8 atoms): 67 s on 8 vCPUs (Intel Xeon).", "PBEsol single points along a jump, with their models in local orbitals, in the DFT code (127 atoms): 8,040 s on 32 vCPUs (Intel Xeon).", "RPBE stresses of the perfect crystal, for its volume, in the DFT code (8 atoms): 67 s on 8 vCPUs (Intel Xeon).", "RPBE single points along a jump, with their models in local orbitals, in the DFT code (127 atoms): 3,376 s on 32 vCPUs (AMD EPYC).", "LAK stresses of the perfect crystal, for its volume, in the DFT code (8 atoms): 85 s on 8 vCPUs (AMD EPYC).", "LAK single points along a jump, with their models in local orbitals, in the DFT code (127 atoms): 12,602 s on 32 vCPUs (Intel Xeon).", "r²SCAN residual resistivity in the DFT code (127 atoms): 799 s on 16 vCPUs (AMD EPYC 9755)."]}